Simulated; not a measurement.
{"formula": "Sc2Rh5AuB2", "space_group": "P4/mbm", "property": "relaxed structure and formation energy", "method": {"name": "r²SCAN", "program": "dft", "known_error": "On alloys and other crystals with few anions or none in our tests, it missed measured formation enthalpies by 0.05 eV per atom and volumes by 1.5% on average. Its competing phases and elements may have used any of our builds. Put on one zero, their energies agreed within 0.13 meV per atom in nine of ten, but about one magnetic run in fifty ended in another state."}, "notes": ["A learned potential took the relaxation's first steps, and DFT finished it. No distortion of lower symmetry was looked for, except any that an order of spins or orbitals brings, so the crystal may be unstable against one.", "The values with spin–orbit coupling rest on a further run, with no atom moved. All the others leave it out.", "The hull is built from a list of measured and predicted phases of these elements, in the same method. Most of those were relaxed by a learned potential and then loosely by DFT, which in a few left the potential's cell as it was.", "In our tests the cohesive energies of 22 transition metals missed by 0.4 eV per atom on average, and a compound carries its elements' errors in proportion.", "The states at the Fermi level are averaged over about 0.1 eV.", "A label such as Rh1 counts that element's sites, in the structure's order.", "The formation energy is relative to hcp Sc (ferromagnetic in r²SCAN, unlike the real metal; the moments lower that metal by about 40 meV per Sc atom), fcc Rh, fcc Au and α-rhombohedral B.", "Our list of phases has no other structure of this formula, so none was compared."], "values": {"formation_energy_eV_per_atom": -0.751, "energy_above_hull_meV_per_atom": 24, "cohesive_energy_eV_per_atom": 5.86, "band_gap_eV": 0.0, "states_at_fermi_level_per_eV_per_atom": 0.46, "unenhanced_sommerfeld_coefficient_mJ_per_K2_per_mol_of_atoms": 1.09, "density_g_per_cm3": 9.97, "volume_Å3_per_atom": 13.7, "magnetic_order": "none", "formation_energy_with_spin_orbit_eV_per_atom": -0.754, "band_gap_with_spin_orbit_eV": 0.0, "states_at_fermi_level_with_spin_orbit_per_eV_per_atom": 0.47, "dimensions_of_bonding": 3, "is_polar": false, "nearest_neighbours_Å": {"Rh–B": 2.16, "Sc–B": 2.65, "Rh–Au": 2.71}, "neighbours": {"Sc": "3 B (1 at 2.65 and 2 at 2.85 Å), 10 Rh (2 at 2.80, 4 at 2.87 and 4 at 2.95 Å) and 2 Sc at 3.12 Å", "Rh1": "4 B at 2.27 Å, 6 Rh (4 at 2.67 and 2 at 3.12 Å) and 4 Sc at 2.80 Å", "Rh2": "2 B at 2.16 Å (92° apart), 6 Rh (1 at 2.67, 1 at 2.69 and 4 at 3.12 Å), 2 Au at 2.71 Å and 4 Sc (2 at 2.87 and 2 at 2.95 Å)", "Au": "8 Rh at 2.71 Å and 2 Au at 3.12 Å", "B": "6 Rh (4 at 2.16 and 2 at 2.27 Å) and 3 Sc (1 at 2.65 and 2 at 2.85 Å)"}, "shortest_distances_of_other_pairs_Å": {"Sc–Au": 3.45}, "lowest_mixture_of_other_formulas": [{"formula": "ScRh3B", "space_group": "Pm-3m", "share_of_atoms": 0.75, "formation_energy_eV_per_atom": -0.801, "structure_is_from": "the Materials Project"}, {"formula": "ScAu2", "space_group": "I4/mmm", "share_of_atoms": 0.15, "formation_energy_eV_per_atom": -0.874, "structure_is_from": "the Materials Project"}, {"formula": "RhB", "space_group": "P6_3/mmc", "share_of_atoms": 0.1, "formation_energy_eV_per_atom": -0.435, "structure_is_from": "the Materials Project"}], "energy_above_that_mixture_meV_per_atom": 24}, "structure": {"cell": {"a": 9.365, "c": 3.125}, "sites": [["Sc", "4g", 0.1756, 0.6756, 0], ["Rh", "2c", 0, 0.5, 0.5], ["Rh", "8j", 0.0721, 0.2246, 0.5], ["Au", "2a", 0, 0, 0], ["B", "4g", 0.3757, 0.8757, 0]], "relaxed_in": "r²SCAN", "before_relaxation": {"source": "a calculated one from the Alexandria database", "space_group": "P4/mbm", "cell": {"a": 9.43, "c": 3.157}, "sites": [["Sc", "4g", 0.1756, 0.6756, 0], ["Rh", "2c", 0, 0.5, 0.5], ["Rh", "8j", 0.0722, 0.2245, 0.5], ["Au", "2a", 0, 0, 0], ["B", "4g", 0.3755, 0.8755, 0]]}}, "notes_on_the_results": {"notes": ["No lower state came from starting with parallel spins."]}, "run_times": {"relaxation_and_ground_state": ["The learned potential PET-MAD, first guess at the structure, which DFT may not use (20 atoms): 9 s on 4 vCPUs (AMD EPYC).", "r²SCAN single point, 4 runs (20 atoms): from 26 s (112 k-points, light settings) to 57 s (112 k-points, spin-polarised, light settings) on 4 vCPUs (Intel Xeon), summing to 2.8 min.", "r²SCAN single point (20 atoms, 324 k-points): 20 s on 16 vCPUs (Intel Xeon).", "r²SCAN relaxation, 2 runs (20 atoms): 19 s (144 k-points, 5 steps) and 20 s (324 k-points, 4 steps) on 16 vCPUs (Intel Xeon).", "r²SCAN single point with band energies (20 atoms, 162 k-points, bands at 108 k-points): 22 s on 16 vCPUs (Intel Xeon).", "r²SCAN single point with density of states (20 atoms, 81 k-points, 648-point k-mesh for the density of states): 22 s on 16 vCPUs (Intel Xeon).", "r²SCAN+SOC single point with density of states (20 atoms, 81 k-points, 648-point k-mesh for the density of states): 70 s on 16 vCPUs (Intel Xeon).", "Together these used 58 vCPU-minutes."]}}